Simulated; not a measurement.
{"formula": "Na3PrPm2S6", "space_group": "C2/m", "property": "effective masses", "method": {"name": "r²SCAN without spin–orbit coupling or phonons, as the bare bands' conductivity masses, averaged over each edge's carriers at 300 K", "program": "Our DFT code and BoltzTraP2 26.3.1", "known_error": "We have no test with 4f electrons in the core, and in our tests against HSE06 with spin–orbit coupling, r²SCAN's mean masses were 8% off for the electrons of 12 semiconductors and 13% off for the holes of nine, which were mostly too light."}, "notes": ["A carrier's mass is the harmonic mean over directions.", "The distance to the next band is the least at one k-point, among the states within 0.1 eV of the edge.", "Real 4f levels, which are left out, can lie within the gap, and then take the place of a band edge.", "Coordinates of k are in the reciprocal axes of the conventional cell.", "The remaining notes are on the crystal's structure and ground state.", "Pr and Pm are calculated as trivalent, with their 4f electrons held in the core, so those moments and levels are left out. Their PAW files are pslibrary's, regenerated with an added f projector that was set by agreement with VASP.", "The gap in r²SCAN is usually too narrow, but the 4f levels that are left out, above all Pr's and Tb's, can really lie inside a wide gap, and make the real one narrower still."], "structure": {"cell": {"a": 7.126, "b": 12.343, "c": 7.058, "beta": 109.67}, "sites": [["Na", "2a", 0, 0, 0], ["Na", "4g", 0, 0.3332, 0], ["Pr", "2d", 0, 0.5, 0.5], ["Pm", "4h", 0, 0.1667, 0.5], ["S", "4i", 0.2413, 0, 0.7354], ["S", "8j", 0.2469, 0.3314, 0.7348]], "relaxed_in": "r²SCAN", "starting_structure": "a calculated one from the Alexandria database"}, "values": {"electron_mass_mₑ": 0.55, "electron_masses_by_direction_mₑ": {"along b": 0.5, "along a": 0.5, "normal to the ab plane": 0.68}, "electron_density_of_states_mass_mₑ": 1.3, "effective_density_of_conduction_states_at_300_K_per_cm3": 3.9e+19, "conduction_bottom_at": "zone-boundary point k = (0, 1, 0)", "distance_to_the_next_conduction_band_eV": 0.5, "hole_mass_mₑ": 1.4, "hole_masses_by_direction_mₑ": {"normal to the ab plane": 0.88, "along b": 2.0, "along a": 2.0}, "hole_density_of_states_mass_mₑ": 4.4, "effective_density_of_valence_states_at_300_K_per_cm3": 2.3e+20, "valence_top_at": "near k = (0.19, 0.18, −0.06)", "distance_to_the_next_valence_band_eV": 0.0}, "ground_state": {"method": "r²SCAN", "program": "our DFT code", "energy_above_hull_meV_per_atom": 1, "magnetic_order_without_4f_moments": "none"}, "notes_on_the_results": {"notes": ["The valence band comes within 0.02 eV of its top at a point near k = (0, 0.38, 0) too."]}, "run_times": {"this_property": ["Our DFT code, r²SCAN single point with band energies, 6 runs (12 atoms, 36 k-points): from 6 s (bands at 63 k-points) to 26 s (bands at 320 k-points) on 16 vCPUs (Intel Xeon), summing to 1.8 min.", "Our DFT code, r²SCAN single point with band energies (12 atoms, 36 k-points, bands at 1 k-point): 15 s on 4 vCPUs (Intel Xeon).", "BoltzTraP2, band interpolation and Boltzmann transport (12 atoms, 7 bands, 699 irreducible k-points): 33 s on 4 vCPUs (AMD EPYC).", "Together these used 31 vCPU-minutes."]}}